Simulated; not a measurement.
{"reaction": "[InH2(NEt2)]2 → 2 InH2(NEt2)", "what": "Splitting the dimer of (diethylamido)dihydridoindium, in the gas", "ligands": {"NEt2": "diethylamido"}, "about": "Each species is calculated as one uncharged molecule in vacuum, in its lowest form found, whatever its form in a real solid, liquid or vapour. Molecules are chosen to fill series, and some have never been made.", "series": ["Splitting the dimer of MH2(NEt2), in the gas", "Splitting the dimer of In(NEt2)Z2, in the gas", "Splitting the dimer of InH2Z, in the gas"], "method": {"program": "The DFT code, in Gaussian basis sets, with all electrons and scalar relativity (X2C).", "structures": "Shapes, conformers and spins were searched with the learned potential OrbMol-v2. The lowest few of each spin were then relaxed in PBE0-D3(BJ), which also gave the harmonic vibrations. That used x2c-TZVPPall on C and H, and the energies' basis on other atoms.", "energies": "Single points on those structures, each with a search for lower electronic states, in x2c-TZVPPall (quadruple zeta from K on) with added diffuse functions, and with no counterpoise correction. Open shells are unrestricted, and so is a singlet where that lowers it. Each species has the spin that is lowest in ωB97M-V, which is the main method. ωB97M(2) is a double hybrid.", "CCSD(T)": "On restricted Hartree–Fock orbitals, in x2c-TZVPPall, plus MP2's change on going to x2c-QZVPPall with added diffuse functions. Hf to Hg instead have cc-pwCVTZ-PP and cc-pwCVQZ-PP, with core potentials. The valence is correlated, with any shells just under it, and the rest is frozen. It isn't extrapolated to a complete basis.", "thermal_terms": "An ideal gas at 1 bar, of rigid rotors with PBE0-D3(BJ)'s unscaled harmonic vibrations. The entropy of modes under about 100 cm⁻¹ is damped by Grimme's formula. Only one conformer counts, so entropies and free energies of floppy molecules are rough. All the methods share these terms, and the spin–orbit shift.", "charges_and_bond_orders": "Intrinsic charges and spin populations come from the DFT code's own form of intrinsic atomic orbitals, and bond orders are Wiberg–Mayer indices in similar orbitals.", "spin_orbit_coupling": "Its shift is that of self-consistent two-component PBE0, in a triple-zeta basis with spin–orbit core potentials on heavy atoms. A light degenerate radical has its first-order lowering instead, and a free F, Cl or Br atom has its hydride's shift plus that lowering (an atom's from the DFT code's built-in PBE atom)."}, "check_against_measurements": "This reaction counts as unchecked, as the check had too few cases like it. On 20 measured enthalpies of splitting dimers (halides of Li, Na, K, Al, Ga, In, Sn and Fe, and Al2Me6), ωB97M-V is off by a mean of 5 kJ/mol (3.1%), and passes the marks that were set beforehand.", "check_of_the_search": "Of 139 random reactions that were searched again, with 2.5 times the effort and other random starts, 0 of 263 species and 2 of 32 saddles came out over 4 kJ/mol lower. The largest fall in a barrier was 41 kJ/mol (13%). The reaction enthalpies moved by a mean of 0.1 kJ/mol (0.04%). That leaves out 1 whose repeat hadn't ended.", "products_less_reactants": {"enthalpy_at_298_K_kJ_per_mol": {"ωB97M-V": 208.1, "PBE0-D3(BJ)": 196.7, "r²SCAN-D4": 199.0, "ωB97M(2)": 210.0, "CCSD(T)": 211.1}, "agreement": "The 5 values agree on its sign. They span 14 kJ/mol, or 7% of ωB97M-V's.", "its_parts_kJ_per_mol": {"ωB97M-V electronic energy": 216.5, "spin–orbit shift": -0.2, "PBE0-D3(BJ) zero-point energy": -9.5, "heating to 298 K": 1.3}, "PBE0-D3(BJ)_entropy_at_298_K_J_per_mol_K": 229, "ωB97M-V_Gibbs_energy_at_1_bar_kJ_per_mol": {"298 K": 140, "500 K": 93, "700 K": 48}, "D3(BJ)_dispersion's_part_of_PBE0's_value_kJ_per_mol": 33.8}, "ceilings_on_the_rate": {"method": "A rough ceiling, as no path was searched: the equilibrium constant, times the rate at which the two products would rejoin if every collision of hard spheres 5 Å across did so, and at most kT/h. A barrier to rejoining, a change of spin or the need to line up makes the real rate lower, perhaps by powers of ten. It's the forward rate alone, in the high-pressure limit, so a small molecule at a reactor's pressure can be far slower, and a surface far faster. The rates aren't checked against measurements, and an error of 10 kJ/mol changes one 8-fold at 300 °C. The methods share their entropies, whose error can be tenfold too, and isn't in the spread.", "200 °C": {"log10_of_the_rate_per_s": {"ωB97M-V": -1.7, "PBE0-D3(BJ)": -0.4, "r²SCAN-D4": -0.7, "ωB97M(2)": -1.9, "CCSD(T)": -2.0}, "spread_across_methods_in_powers_of_ten": 1.6, "in_ωB97M-V": {"set_by": "the products' parting", "ΔH_kJ_per_mol": 206, "log10_of_the_prefactor_of_exp(−ΔH/RT)_per_s": 21.0}}, "300 °C": {"log10_of_the_rate_per_s": {"ωB97M-V": 2.3, "PBE0-D3(BJ)": 3.3, "r²SCAN-D4": 3.1, "ωB97M(2)": 2.1, "CCSD(T)": 2.0}, "spread_across_methods_in_powers_of_ten": 1.3, "in_ωB97M-V": {"set_by": "the products' parting", "ΔH_kJ_per_mol": 204, "log10_of_the_prefactor_of_exp(−ΔH/RT)_per_s": 20.9}}, "400 °C": {"log10_of_the_rate_per_s": {"ωB97M-V": 5.0, "PBE0-D3(BJ)": 5.9, "r²SCAN-D4": 5.7, "ωB97M(2)": 4.9, "CCSD(T)": 4.8}, "spread_across_methods_in_powers_of_ten": 1.1, "in_ωB97M-V": {"set_by": "the products' parting", "ΔH_kJ_per_mol": 203, "log10_of_the_prefactor_of_exp(−ΔH/RT)_per_s": 20.7}}}, "species": [{"species": "[InH2(NEt2)]2", "name": "(diethylamido)dihydridoindium dimer", "formula": "C8H24In2N2", "spin": "singlet", "starts_relaxed": {"by the learned potential": 80, "by DFT, until clearly higher": 3}, "in_PBE0-D3(BJ)": {"bonds_to_the_centre": [{"ligand": "H", "count": 4, "distances_Å": {"In–H": 1.724}, "bond_order": 0.92, "relaxed_force_constant_N_per_m": 187, "ligand's_intrinsic_charge_e": -0.18}, {"ligand": "NEt2", "count": 2, "binds": "bridging", "distances_Å": {"In–N": [2.23, 2.231]}, "sum_of_those_bonds'_orders": 1.06, "ligand's_intrinsic_charge_e": -0.24}], "angles_degrees": {"H–In–H": [130], "H–In–N": [107, 108, 109], "N–In–N": [86]}, "distance_between_the_centres_Å": 3.254, "bond_order_between_the_centres": 0.04, "centre's_charge_e": {"intrinsic": 0.6, "Bader": 1.28}, "dipole_moment_D": 0.23, "highest_filled_level_eV": -6.72, "orbital_gap_eV": 6.45, "zero_point_energy_kJ_per_mol": 798.9, "entropy_at_298_K_J_per_mol_K": 579, "strongest_harmonic_infrared_bands_[cm⁻¹,km/mol]": [[553, 398], [581, 493], [1790, 243], [1807, 462], [3014, 124]], "atoms_Å": "In 0.000 0.000 0.000; H 1.545 0.527 -0.556; H -1.116 -1.110 -0.710; C -1.088 4.280 0.981; C -0.421 3.033 0.431; N -1.161 1.785 0.665; C -2.519 1.802 0.105; C -2.581 2.036 -1.393; H -2.033 4.496 0.480; H -0.436 5.144 0.838; H -1.282 4.184 2.052; H -0.230 3.169 -0.640; H 0.563 2.922 0.895; H -3.134 2.555 0.612; H -2.979 0.838 0.335; H -3.613 1.961 -1.741; H -2.212 3.024 -1.672; H -1.994 1.289 -1.934; In -1.133 1.182 2.812; H -2.686 0.543 3.204; H -0.152 2.312 3.672; C 0.330 -3.007 1.900; C -0.426 -1.821 2.470; N 0.166 -0.512 2.165; C 1.545 -0.370 2.653; C 1.713 -0.569 4.148; H 1.327 -3.105 2.332; H -0.212 -3.931 2.108; H 0.435 -2.922 0.815; H -0.531 -1.950 3.555; H -1.444 -1.821 2.071; H 2.213 -1.058 2.121; H 1.884 0.635 2.388; H 2.745 -0.366 4.437; H 1.481 -1.591 4.455; H 1.069 0.111 4.711"}}, {"species": "InH2(NEt2)", "name": "(diethylamido)dihydridoindium", "formula": "C4H12InN", "spin": "singlet", "starts_relaxed": {"by the learned potential": 32, "by DFT, until clearly higher": 3}, "in_PBE0-D3(BJ)": {"bonds_to_the_centre": [{"ligand": "H", "count": 1, "distances_Å": {"In–H": 1.709}, "bond_order": 0.93, "relaxed_force_constant_N_per_m": 198, "ligand's_intrinsic_charge_e": -0.17}, {"ligand": "H", "count": 1, "distances_Å": {"In–H": 1.719}, "bond_order": 0.93, "relaxed_force_constant_N_per_m": 191, "ligand's_intrinsic_charge_e": -0.17}, {"ligand": "NEt2", "count": 1, "distances_Å": {"In–N": 2.026}, "bond_order": 1.01, "relaxed_force_constant_N_per_m": 282, "ligand's_intrinsic_charge_e": -0.29}], "angles_degrees": {"H–In–H": [129], "H–In–N": [110, 121]}, "centre's_charge_e": {"intrinsic": 0.63, "Bader": 1.22}, "dipole_moment_D": 0.55, "highest_filled_level_eV": -5.97, "orbital_gap_eV": 4.77, "zero_point_energy_kJ_per_mol": 394.7, "entropy_at_298_K_J_per_mol_K": 404, "strongest_harmonic_infrared_bands_[cm⁻¹,km/mol]": [[582, 113], [1827, 166], [1852, 157], [2955, 80], [2966, 93]], "atoms_Å": "In 0.000 0.000 0.000; H -1.195 -0.808 0.917; H 0.489 -0.273 -1.625; C -0.222 1.554 2.903; C 0.950 2.091 2.114; N 1.073 1.526 0.792; C 2.121 2.141 0.005; C 3.537 1.794 0.449; H -0.130 0.478 3.073; H -1.166 1.732 2.382; H -0.278 2.042 3.877; H 0.850 3.185 2.027; H 1.866 1.924 2.699; H 2.000 3.235 0.026; H 2.001 1.840 -1.040; H 4.271 2.279 -0.198; H 3.734 2.118 1.472; H 3.698 0.714 0.399"}}], "notes_on_the_results": {"remarks": ["The dimer is bridged by 2 NEt2."]}, "run_times": ["search over shapes, conformers and spins, with the learned potential OrbMol-v2, 2 runs (18 to 36 atoms): 137 to 984 s each on 4 vCPUs (AMD EPYC).", "PBE0-D3(BJ) relaxations and vibrations, in the DFT code (36 atoms): 1,110 s on 16 vCPUs (AMD EPYC).", "single points in four functionals, with PBE0's charges and bond orders, in the DFT code (36 atoms): 274 s on 16 vCPUs (AMD EPYC).", "PBE0-D3(BJ) relaxations and vibrations, in the DFT code (18 atoms): 242 s on 8 vCPUs (AMD EPYC).", "single points in four functionals, with PBE0's charges and bond orders, in the DFT code (18 atoms): 100 s on 8 vCPUs (AMD EPYC).", "PBE0 single points without and with spin–orbit coupling, in the DFT code (36 atoms): 35 s on 16 vCPUs (AMD EPYC).", "CCSD(T) in a triple-zeta basis, and MP2 in a quadruple-zeta one, in the DFT code (36 atoms): 78 s on one H200.", "PBE0 single points without and with spin–orbit coupling, in the DFT code (18 atoms): 11 s on 4 vCPUs (AMD EPYC).", "CCSD(T) in a triple-zeta basis, and MP2 in a quadruple-zeta one, in the DFT code (18 atoms): 244 s on 16 vCPUs (AMD EPYC)."]}